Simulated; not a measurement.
{"formula": "Mn2NiN", "space_group": "P6_3/mmc", "property": "plasma frequency and Fermi velocity", "method": {"name": "r²SCAN", "program": "The DFT code and BoltzTraP2 26.3.1", "known_error": "In our tests on 28 metals, its plasma frequencies missed the measured ones by 13% in the median and were mostly too high, most of all in the magnets Fe and FeSn, at 1.7 and 2.6 times the measured."}, "notes": ["BoltzTraP2 interpolated the bands from 3696 irreducible k-points. The sums over the Fermi surface are at 300 K, without spin–orbit coupling, averaged over magnetic domains. The plasma frequency is Drude's, unscreened. All electrons are taken to have one mean free path λ, which isn't calculated. Correlations that make electrons heavier are left out.", "These are the figures of the magnetic order that is given, and can change much with that order.", "The remaining notes are on the crystal's structure and ground state.", "r²SCAN can give a metal moments that are too large, or that the real one lacks, and can choose the wrong order.", "r²SCAN's large moments on Mn made several metals' volumes over 5% too large in our tests."], "caution": "The crystal's structure or ground state is in some doubt; see the notes after the results.", "structure": {"cell": {"a": 2.82, "c": 12.559}, "sites": [["Mn", "4f", "1/3", "2/3", 0.5957], ["Ni", "2c", "1/3", "2/3", 0.25], ["N", "2a", 0, 0, 0]], "relaxed_in": "r²SCAN", "starting_structure": "a calculated one from the Open Quantum Materials Database"}, "values": {"plasma_frequency_eV": 3.18, "rms_fermi_velocity_1e5_m_per_s": 2.91, "resistivity_times_mean_free_path_1e-16_ohm_m2": 15.2, "lowest_plasma_frequency_eV": 2.59, "highest_plasma_frequency_eV": 3.43, "resistivity_times_mean_free_path_along_best_axis_1e-16_ohm_m2": 13.2, "resistivity_times_mean_free_path_along_worst_axis_1e-16_ohm_m2": 21.6}, "ground_state": {"method": "r²SCAN", "program": "dft", "energy_above_hull_meV_per_atom": 127, "magnetic_order": "antiferromagnetic"}, "notes_on_the_results": {"notes": ["The plasma frequency is 3.43 eV in the ab plane and 2.59 along c, with a root mean square of 3.18. On their own k-mesh, these sums have 0.49 states per eV and atom at the Fermi level.", "The resistivity times λ is 13.2 × 10⁻¹⁶ Ω m² in the ab plane and 21.6 along c, with a harmonic mean of 15.2.", "The remaining notes are on the crystal's structure and ground state.", "In its magnetic order, a distortion strains the crystal by up to 0.5% and shifts atoms by up to 0.06 Å, which is averaged out in the structure that is given."]}, "run_times": {"this_property": ["r²SCAN single point with band energies, 21 runs (16 atoms, 504 k-points, spin-polarised): from 18 s (bands at 90 k-points) to 62 s (bands at 411 k-points) on 16 vCPUs, summing to 12 min.", "BoltzTraP2, band interpolation and Boltzmann transport, 4 runs (16 atoms): from 6 s (16 bands, 90 irreducible k-points) to 19 s (18 bands, 1,428 irreducible k-points) on 4 vCPUs (AMD EPYC), summing to 40 s.", "BoltzTraP2, band interpolation and Boltzmann transport (16 atoms, 18 bands, 3,696 irreducible k-points): 59 s on 32 vCPUs (AMD EPYC).", "Together these used 3.8 vCPU-hours."]}}